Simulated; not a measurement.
{"formula": "Ag4SiO4", "space_group": "P4_2/n", "property": "point defect", "of": {"defect": "Cl on O's site"}, "method": {"name": "HSE06 supercell at one k-point, with the atoms held where r²SCAN left them after a search in PBEsol, and corrected for its size", "program": "VASP 6.6.1, with our DFT code for the band gap and the permittivities, and pydefect 0.10.1 for the correction", "known_error": "Twenty donors' levels were 0.13 eV from measured ones on average, but the eight deeper than 0.1 eV were 0.3 off and the worst 1.2."}, "notes": ["Charges from +1 to −1 were calculated, in a supercell of 72 atoms whose images lie 10.5 Å apart. There, at one mean-value k-point, away from Γ, VASP relaxed eleven defect structures with PBEsol, and then, with r²SCAN, the best at each charge that the defect held. A relaxation stops, often at its first step in the second functional, once it is predicted to gain under 4 meV more in the first or 8 meV in the second, and that gain is counted. One that runs out of steps may have up to 50 meV left. The size correction (after Kumagai and Oba) uses a static permittivity of 8.6 to 9.1 by axis.", "Only the nearest neighbours are listed, so longer bonds may be left out.", "The remaining notes are on the crystal's structure and ground state.", "r²SCAN puts Cu's and Ag's filled d levels too high, so such a compound's gap is typically 0.8 to 1.5 eV too narrow, and can close."], "caution": "Some of these results are doubtful; see the notes after them.", "values": {"host_band_gap_eV": 1.85, "stable_charges": [1, 0], "further_charges_may_be_stable": true, "transition_levels": [{"charges": "+1/0", "above_valence_band_eV": null, "below_conduction_band_eV": null}]}, "structure": {"origin_choice": 2, "cell": {"a": 7.415, "c": 4.758}, "sites": [["Ag", "8g", 0.0733, 0.6389, 0.208], ["Si", "2a", 0.25, 0.25, 0.25], ["O", "8g", 0.0794, 0.1871, 0.0549]], "relaxed_in": "r²SCAN", "starting_structure": "a measured one from the Crystallography Open Database"}, "ground_state": {"method": "r²SCAN", "program": "our DFT code", "energy_above_hull_meV_per_atom": 0, "magnetic_order": "none"}, "notes_on_the_results": {"notes": ["VASP then ran HSE06 on three of the defect's structures and on the perfect cell, with the atoms held. Those are the states that were stable in r²SCAN or might become so, and the hybrid hasn't tested any other charge. The valence-band top is the perfect cell's highest level, moved by r²SCAN's step from its k-point to the true top, and the gap of 1.8 eV is HSE06's by our DFT code.", "A carrier is widely spread in the hybrid. In so small a cell its exchange with itself and the size correction then make its level too deep, so that isn't settled.", "As the Fermi level rises through the gap, the defect's charge goes from +1 to 0. (+1/0) isn't settled, and came out 1.61 eV above the valence-band top and 0.23 eV below the conduction-band bottom. No negative state was found to be stable in the gap (though the crossing (0/−1) lies only 0.12 eV inside the conduction band).", "Counting from the valence-band top, the study from r²SCAN's energies, in the same gap, has (+1/0) at 1.71 eV.", "At a charge of +1, it has 1 Si at 2.15 Å and 3 Ag at 2.44 to 2.81 Å, where O had 1 Si at 1.64 Å and 3 Ag at 2.12 to 2.58 Å. At a charge of 0, with one unpaired electron and 62% of the atoms' spin on four Ag and two O, it has 1 Si at 2.10 Å and 3 Ag at 2.55 to 2.79 Å, where O had 1 Si at 1.64 Å and 3 Ag at 2.12 to 2.58 Å, and lies 0.3 Å off the site, and 2 Ag atoms have moved 0.7 to 0.8 Å off their sites.", "At a charge of 0 a carrier has a wide orbital, which in so small a cell gains up to 0.13 eV too much by exchange with itself, so it may be bound that much less.", "At a charge of −1 the extra electrons spread widely from each of the search's usual starting structures that settled in PBEsol, whose conduction band lies too low. So three distorted starting structures were relaxed again at a k-point where that band lies 0.46 eV higher. None gave a settled structure with those electrons localised in the gap. A DX centre isn't ruled out."]}, "run_times": {"this_property": ["Our DFT code, r²SCAN single point (18 atoms, 45 k-points): 9 s on 4 vCPUs (AMD EPYC).", "Our DFT code, HSE06 single point with band energies (18 atoms, 54 k-points, bands at 2 k-points): 82 s on 16 vCPUs (AMD EPYC).", "Our DFT code, r²SCAN single point with band energies (18 atoms, 64 k-points, bands at 4 k-points): 10 s on 4 vCPUs (AMD EPYC).", "Our DFT code, r²SCAN DFPT Γ-point phonons, permittivity and Born charges with their ground state (18 atoms, 90 k-points, further k-points of its own for the field's response): 4.6 min on 4 vCPUs (Intel Xeon 6975P-C).", "pydefect, finite-size charge corrections, 11 runs: 2 to 3 s each on 4 vCPUs (AMD EPYC), summing to 24 s.", "Its runs, timed or not, include those on the perfect crystal, and the semilocal search for the defect's structures."]}}